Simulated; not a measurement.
{"formula": "WCoRu2", "space_group": "P4/mmm", "property": "electric field gradients and quadrupole couplings", "method": {"name": "r²SCAN", "program": "dft", "known_error": "In our tests on 74 crystals, none a known magnet or with a U, 83 quadrupole couplings lay typically 10% from the measured ones, but small ones can be far off, and in four salts with nearly degenerate d orbitals Fe's Mössbauer splittings were mostly 1.6 to 3 times too large."}, "notes": ["The gradients are for atoms at rest. Vzz is the tensor's principal value of largest size. A coupling is the size of eQVzz/h, for the isotope's tabulated quadrupole moment Q (Stone, IAEA, INDC(NDS)-0833, 2021).", "Spin–orbit coupling is left out, which can move the gradients at and beside W. In our tests it moved some heavy elements' by next to nothing, and Bi's in Bi₂Se₃ by over half.", "We haven't compared a gradient at W with measurement, so the known error doesn't cover it.", "The remaining notes are on the crystal's structure and ground state.", "r²SCAN puts the magnetic metals Cr, Fe and Co too low in energy beside many of their compounds, so one that has been made can seem unstable, most of all where that element is among its competing phases.", "r²SCAN can give a metal moments that are too large, or that the real one lacks, and can choose the wrong order."], "caution": "Some of these results are doubtful; see the notes after them.", "values": {"sites": {"W": {"Vzz_1e21_V_per_m2": -2.24, "asymmetry": 0.07}, "Co": {"Vzz_1e21_V_per_m2": -2.4, "asymmetry": 0.88, "Vzz_axis": "along c", "isotope": "59Co", "quadrupole_coupling_size_MHz": 24.3, "highest_NQR_line_MHz": 4.78}, "Ru": {"Vzz_1e21_V_per_m2": 2.43, "asymmetry": 0.53, "isotope": "101Ru", "quadrupole_coupling_size_MHz": 27.0, "highest_NQR_line_MHz": 7.72}}}, "structure": {"cell": {"a": 3.78, "c": 3.721}, "sites": [["W", "1a", 0, 0, 0], ["Co", "1c", 0.5, 0.5, 0], ["Ru", "2e", 0, 0.5, 0.5]], "relaxed_in": "r²SCAN", "starting_structure": "a calculated one from the Alexandria database"}, "ground_state": {"method": "r²SCAN", "program": "dft", "energy_above_hull_meV_per_atom": 86, "magnetic_order": "antiferromagnetic", "kind_of_order_is_decided_in_this_method": false}, "notes_on_the_results": {"notes": ["By Löwdin's projections, Co's d orbitals hold 7.77 electrons, and dxy + dx²−y² − (dxz + dyz)/2 − dz² is −0.09, with z along the axis of Vzz. These counts move charge from anions to cations, so they compare only between sites with like neighbours, and to about 0.03 electron. A positive imbalance makes Vzz more positive, but uneven p orbitals, which aren't counted, often outweigh it.", "At W and Ru, a coarser mesh of k-points may change the gradient by up to a quarter, or by 0.04 × 10²¹ V/m² where it is small.", "The gradients are those of the magnetic state, whose order, uneven filling of the orbitals or slight distortion can give a site a gradient or an asymmetry that the structure's symmetry forbids. Where it makes a site's atoms differ, the largest is given. Vzz runs from +2.06 to +2.43 at Ru. An NQR line leaves out the hyperfine field of that order, which would split it.", "Where the asymmetry is near 1, Vzz's sign and axis say little.", "The remaining notes are on the crystal's structure and ground state.", "The magnetic order is undecided, since the lowest states are too close to rank with confidence.", "In its magnetic order, a distortion strains the crystal by up to 0.3%, which is averaged out in the structure that is given."]}, "run_times": {"this_property": ["r²SCAN single point with electric field gradients, 2 runs (8 atoms, spin-polarised): 38 s (1,764 k-points) and 54 s (3,808 k-points) on 16 vCPUs (AMD EPYC).", "r²SCAN single point (8 atoms, 2,000 k-points, spin-polarised): 44 s on 16 vCPUs (AMD EPYC).", "Together these used 36 vCPU-minutes."]}}